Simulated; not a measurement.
{"formula": "CaAl2Ge2", "space_group": "P-3m1", "property": "a calculation that gave no result", "of": {"calculation": "a search for hops in a learned potential", "settings": {"ion": "Al", "by": "vacancy"}}, "method": {"name": "a search for hops in a learned potential, for the crystal as relaxed in r²SCAN", "program": "UPET 0.3.1, and the DFT code"}, "caution": "The crystal's structure or ground state is in some doubt; see the notes after the results.", "structure": {"cell": {"a": 4.17, "c": 7.148}, "sites": [["Ca", "1a", 0, 0, 0], ["Al", "2d", "1/3", "2/3", 0.3722], ["Ge", "2d", "1/3", "2/3", 0.7386]], "relaxed_in": "r²SCAN", "starting_structure": "a measured one from the Crystallography Open Database"}, "ground_state": {"method": "r²SCAN", "program": "dft", "energy_above_hull_meV_per_atom": 0, "magnetic_order": "none"}, "notes_on_the_results": {"notes": ["No barrier is given for Al by vacancies, since the lowest path that was found between Al's own sites needs a hop of 3.02 Å, while Ge's lie 2.53 Å from them, so that a cycle of jumps through those, which isn't tried, may be lower. So DFT had no sound path to calculate. The search ran in the learned potential PET-MAD, in a supercell of 45 atoms that repeats every 10.2 Å, with the crystal's lattice held. The vacancy and its saddles were then relaxed again in a cell of 315 atoms (20.4 Å), whose energies are given. Energies are counted from the vacancy's lowest form. The hops are one of 3.02 Å, with its saddle at 0.97 eV; one of 4.17 Å along a, at 1.74 eV; one of 5.15 Å, at 1.77 eV; one of 5.84 Å along ⟨−1 1 2⟩, at 4.39 eV. As the potential relaxes them, without DFT, the hops that it followed to a saddle cross the crystal in the ab plane at 0.97 eV, which fails a check and may be far off. That figure doesn't count as a value. Every barrier, place, length and energy here, but the perfect crystal's, comes from structures that the learned potential relaxed and DFT didn't. Within one search, any second potential only recalculates the energies, with no atom moved, and its figures aren't given here.", "The remaining notes are on the crystal's structure and ground state.", "The ground state's bands, in r²SCAN, touch or overlap only slightly, and that functional can close a real gap."]}, "run_times": {"this_calculation": ["The learned potential PET-MAD, relaxations and nudged elastic bands for a vacancy's hops, then single points of the smaller cell in PET-OMat (44 atoms, at least 4 paths, minima and saddles relaxed again with 314 atoms): 2.6 min on 16 vCPUs (AMD EPYC)."]}}